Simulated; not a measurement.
{"formula": "CrSbPoO6", "space_group": "P-31c", "property": "band gap", "method": {"name": "HSE06, without phonons or spin–orbit coupling, but for the values that name the coupling", "program": "dft", "known_error": "In our tests on 44 magnetic insulators of 3d metals, HSE06 missed the measured gap, mostly an edge of absorption, by 0.7 eV on average, and was usually too wide."}, "notes": ["Whether the gap is direct is judged in the zone of the magnetic cell, which is twice as large as the crystal's primitive cell and folds its bands.", "Excitations within a partly filled d shell can absorb light far below this gap.", "That is with the moments along c, and is only an estimate, since a magnet's band edges may be other states in the two methods.", "The remaining notes are on the crystal's structure and ground state.", "Nearly all the compounds of Po from which the hull is built are copies of like elements' compounds, so a missing competing phase is likelier than usual.", "r²SCAN+U can choose the wrong magnetic order, or give one to a crystal that really has none."], "caution": "The crystal's structure or ground state is in some doubt; see the notes after the results.", "values": {"band_gap_eV": 3.47, "gap_type": "direct", "least_direct_gap_eV": 3.47, "band_gap_with_spin_orbit_eV": 2.96, "sizes_of_the_largest_moments_within_atomic_spheres_μB": {"Cr": 2.45}}, "structure": {"cell": {"a": 5.188, "c": 9.496}, "sites": [["Cr", "2c", "1/3", "2/3", 0.25], ["Sb", "2d", "2/3", "1/3", 0.25], ["Po", "2b", 0, 0, 0], ["O", "12i", -0.0002, 0.3577, 0.1366]], "relaxed_in": "r²SCAN+U (U = 1 eV on Cr)", "starting_structure": "a guess, made by putting other elements into another crystal's structure, with its cell estimated from like compounds, by learned potentials and a fit to DFT's volumes"}, "ground_state": {"method": "r²SCAN+U", "program": "dft", "energy_above_hull_meV_per_atom": 17, "band_gap_eV": 2.44, "band_gap_with_spin_orbit_eV": 1.94, "magnetic_order": "antiferromagnetic"}, "notes_on_the_results": {"notes": ["The gap with spin–orbit coupling is HSE06's, less the 0.51 eV that the coupling takes from the gap in r²SCAN+U on this structure.", "The remaining notes are on the crystal's structure and ground state.", "The ground state's band edges weren't searched for again with spin–orbit coupling, so its gap with that may be too wide."]}, "run_times": {"this_property": ["HSE06 single point with band energies (36 atoms, 16 k-points, bands at 7 k-points, spin-polarised): 4.7 min on 16 vCPUs (Intel Xeon)."]}}